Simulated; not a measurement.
{"material": "amorphous In₅₁Si₂₉Zn₁₅Ga₅ oxide", "family": "amorphous oxide semiconductors", "design": {"base": "In", "second": "Si", "second_percent": 29, "third": "Zn", "third_percent": 15, "fourth": "Ga", "fourth_percent": 5}, "nominal_atomic_percent": {"Ga": 1.95, "In": 19.84, "O": 61.09, "Si": 11.28, "Zn": 5.84}, "method": "One cell of this glass, which learned potentials quenched from the melt and DFT then relaxed. One cell's values scatter about the glass's. Springs kept the hot anions from pairing. So fast a quench leaves more disorder than a real glass has, and the composition may really crystallise or unmix. VASP then calculated the cells in r²SCAN+rVV10 at one k-point, without spin. A cell counts as relaxed if no force is over 0.15 eV/Å. A learned potential proposes how the ions follow a strain or a field, and directions in which it slides are pinned. That can leave one cell's modulus a fifth too high. The moduli are Voigt's averages, an upper bound. Neighbours are counted within 1.32 times the cation's usual distance to its three nearest anions, and their means are over the cations. The mean bond length averages each kind of bond's median. The formation energy is from the elements' crystals and molecules, whose runs had their own cutoff and k-meshes, with no correction. The electrons' responses are plain r²SCAN's. The spectrum is of independent electrons on a finer mesh, with the empty bands raised by HSE06's shift. Tauc's line is fitted where α is 30,000 to 200,000 per cm, and no gap is given where it ends well below the cells' lowest transitions. The index is at 633 nm, from ε∞ in a finite field, with that spectrum's dispersion.", "check_against_measurements": {"summary": "Against measurements on dense films and bulk glasses of oxides and oxynitrides, this method's mean error, and its root-mean-square error in a change, were: density 1% low and 5% (45 cases); Young's modulus 18% low and 21% (29 cases); index 1% high and 3% (34 cases); dielectric constant κ 3% low and 37% (76 cases); Tauc gap 13% low and 23% (31 cases, and 1 with no value). Over amorphous materials of all sorts, they were 1% high and 2% for 50 bond lengths, and 1% high and 13% for 53 coordination numbers. No formation energy or thermal conductivity was compared.", "properties": {"density": {"bar": "met", "least_change_taken_as_resolved": "12%"}, "Young's modulus": {"bar": "missed, with an error in a change of 21% (23% among films), against a bar of 11% and 64% for predicting no change", "least_change_taken_as_resolved": "26%"}, "refractive index": {"bar": "missed, with an error in a change of 4.1% among films, against a bar of 3.5% and 19% for predicting no change", "least_change_taken_as_resolved": "7%"}, "dielectric constant κ": {"bar": "missed, with an error in a change of 37% (45% among films), against a bar of 15% and 90% for predicting no change", "least_change_taken_as_resolved": "57%"}, "mean bond length": {"bar": "missed, with an error in a change of 2.7% among films, against a bar of 2% and 22% for predicting no change", "least_change_taken_as_resolved": "4%"}, "mean coordination number": {"bar": "missed, with an error in a change of 13% (15% among films), against a bar of 10% and 69% for predicting no change", "least_change_taken_as_resolved": "17%"}}}, "atoms_in_the_cell": {"Ga": 2, "In": 20, "O": 62, "Si": 12, "Zn": 5}, "density_g_per_cm3": 5.284, "youngs_modulus_gpa": 109.063, "mean_coordination": 4.897, "mean_bond_length_angstrom": 1.987, "formation_energy_ev_per_atom": -2.187, "bulk_modulus_gpa": 104.936, "shear_modulus_gpa": 41.101, "failures": [], "structure_from_the_learned_potential": {"cubic_cell_side_angstrom": 10.892, "positions_angstrom": {"Ga": [[4.131, 1.051, 4.551], [5.91, 5.047, 8.455]], "In": [[9.105, 2.184, 5.379], [8.419, 7.908, 5.187], [9.791, 9.186, 8.567], [2.231, 7.769, 4.725], [10.379, 5.564, 6.138], [10.112, 6.212, 2.364], [5.346, 8.397, 7.058], [9.655, 0.694, 10.87], [2.008, 5.401, 10.859], [1.299, 2.404, 5.839], [6.594, 2.758, 10.592], [1.093, 10.66, 2.594], [1.767, 2.36, 0.481], [8.242, 3.376, 2.579], [7.578, 6.537, 0.235], [7.051, 10.852, 4.835], [2.0, 9.72, 10.321], [2.345, 7.37, 7.793], [10.651, 3.119, 8.668], [5.271, 9.068, 2.232]], "O": [[4.352, 3.001, 4.112], [8.077, 3.929, 4.803], [9.81, 9.201, 6.421], [0.452, 7.673, 8.799], [9.89, 10.402, 1.746], [3.054, 6.794, 0.928], [5.467, 1.011, 5.803], [1.334, 8.88, 1.257], [10.772, 2.389, 10.569], [10.451, 5.231, 8.423], [5.238, 6.562, 7.88], [1.285, 6.581, 6.166], [3.752, 6.229, 4.571], [2.859, 1.005, 6.14], [1.607, 3.646, 4.222], [3.404, 8.491, 6.391], [6.211, 2.944, 2.096], [1.206, 10.052, 7.065], [9.776, 6.622, 4.41], [0.593, 1.864, 2.46], [3.104, 0.083, 8.774], [8.929, 7.276, 9.522], [2.962, 0.53, 3.279], [1.211, 6.842, 2.897], [8.482, 9.457, 3.783], [10.18, 4.067, 3.151], [10.437, 3.462, 6.417], [1.375, 4.178, 1.563], [3.706, 2.914, 1.48], [5.551, 9.295, 8.959], [6.364, 1.45, 8.628], [0.018, 6.061, 0.028], [1.103, 1.646, 7.85], [0.084, 10.312, 9.8], [5.415, 1.115, 0.248], [3.257, 8.466, 2.975], [4.347, 9.521, 0.425], [2.223, 0.421, 0.733], [8.097, 0.848, 6.632], [8.716, 2.383, 8.717], [4.577, 3.626, 8.505], [10.758, 0.776, 5.376], [4.946, 5.102, 2.597], [3.255, 8.21, 9.51], [8.381, 5.223, 1.583], [8.41, 10.687, 9.13], [8.916, 7.841, 1.617], [7.264, 9.845, 1.48], [6.79, 4.726, 10.014], [2.803, 5.658, 8.861], [6.863, 9.038, 5.917], [2.585, 3.901, 6.832], [5.529, 0.038, 3.276], [8.123, 1.461, 3.7], [5.947, 7.499, 3.284], [8.258, 6.079, 6.486], [8.171, 1.922, 0.833], [6.657, 4.049, 7.017], [2.11, 3.511, 9.61], [0.824, 9.446, 4.447], [5.743, 7.376, 10.872], [6.172, 5.649, 4.951]], "Si": [[5.185, 6.19, 3.785], [7.308, 4.925, 5.803], [2.224, 7.707, 1.944], [0.155, 10.102, 5.779], [2.155, 0.437, 7.531], [4.745, 3.487, 2.573], [4.781, 8.436, 10.148], [0.737, 3.421, 2.855], [7.929, 1.075, 8.233], [3.027, 4.12, 8.376], [8.673, 9.363, 2.151], [10.38, 6.501, 9.455]], "Zn": [[3.97, 0.852, 1.575], [6.831, 0.848, 1.888], [5.007, 0.217, 9.488], [5.534, 2.399, 7.074], [3.213, 4.477, 5.018]]}}, "structure_relaxed_by_dft": {"cubic_cell_side_angstrom": 10.874, "positions_angstrom": {"Ga": [[4.133, 1.034, 4.525], [5.897, 5.045, 8.452]], "In": [[9.089, 2.175, 5.36], [8.387, 7.876, 5.161], [9.761, 9.174, 8.547], [2.234, 7.762, 4.714], [10.375, 5.541, 6.101], [10.122, 6.197, 2.351], [5.321, 8.389, 7.047], [9.625, 0.694, 10.847], [2.009, 5.397, 10.838], [1.299, 2.389, 5.816], [6.549, 2.765, 10.593], [1.077, 10.644, 2.585], [1.736, 2.374, 0.488], [8.246, 3.361, 2.559], [7.574, 6.532, 0.248], [7.038, 10.818, 4.831], [1.99, 9.711, 10.301], [2.328, 7.36, 7.778], [10.635, 3.116, 8.651], [5.294, 9.033, 2.192]], "O": [[4.346, 2.992, 4.097], [8.044, 3.908, 4.795], [9.779, 9.174, 6.397], [0.438, 7.668, 8.773], [9.885, 10.396, 1.75], [3.073, 6.781, 0.914], [5.46, 1.004, 5.797], [1.344, 8.866, 1.259], [10.725, 2.407, 10.566], [10.446, 5.22, 8.402], [5.216, 6.584, 7.936], [1.293, 6.554, 6.146], [3.76, 6.238, 4.583], [2.852, 0.983, 6.11], [1.624, 3.658, 4.224], [3.387, 8.498, 6.379], [6.201, 2.956, 2.087], [1.19, 10.025, 7.055], [9.763, 6.609, 4.386], [0.586, 1.87, 2.474], [3.112, 0.075, 8.749], [8.903, 7.257, 9.513], [2.943, 0.523, 3.26], [1.234, 6.827, 2.894], [8.47, 9.442, 3.775], [10.159, 4.058, 3.2], [10.424, 3.449, 6.394], [1.351, 4.197, 1.574], [3.689, 2.939, 1.458], [5.555, 9.267, 8.951], [6.346, 1.456, 8.622], [0.023, 6.06, 0.03], [1.099, 1.634, 7.831], [0.071, 10.297, 9.783], [5.401, 1.11, 0.26], [3.291, 8.442, 2.963], [4.312, 9.524, 0.416], [2.191, 0.437, 0.718], [8.08, 0.841, 6.614], [8.705, 2.386, 8.685], [4.573, 3.61, 8.506], [10.734, 0.765, 5.354], [4.943, 5.111, 2.609], [3.239, 8.194, 9.488], [8.392, 5.203, 1.573], [8.383, 10.669, 9.117], [8.923, 7.828, 1.611], [7.266, 9.828, 1.457], [6.76, 4.734, 10.032], [2.791, 5.642, 8.842], [6.845, 9.009, 5.909], [2.604, 3.868, 6.81], [5.517, 0.014, 3.275], [8.108, 1.445, 3.68], [5.987, 7.493, 3.292], [8.269, 6.057, 6.487], [8.149, 1.928, 0.819], [6.644, 4.042, 7.02], [2.092, 3.487, 9.581], [0.827, 9.421, 4.433], [5.742, 7.413, 0.057], [6.165, 5.659, 4.978]], "Si": [[5.194, 6.197, 3.796], [7.306, 4.913, 5.807], [2.245, 7.694, 1.936], [0.143, 10.071, 5.761], [2.153, 0.425, 7.508], [4.734, 3.497, 2.561], [4.763, 8.419, 10.134], [0.735, 3.428, 2.871], [7.907, 1.077, 8.217], [3.021, 4.101, 8.361], [8.671, 9.35, 2.144], [10.358, 6.488, 9.433]], "Zn": [[3.947, 0.837, 1.557], [6.822, 0.846, 1.899], [5.006, 0.207, 9.478], [5.514, 2.397, 7.059], [3.233, 4.476, 5.02]]}}, "run_times": ["melt and quench on the learned potential PET-MAD-S 1.6 (with VASP's single points, to correct its pressure), 6 runs (100 to 103 atoms): 2,098 to 3,379 s each on 16 vCPUs (AMD EPYC, Intel Xeon).", "r²SCAN+rVV10 relaxation in VASP, 6 runs (100 to 103 atoms): 827 to 6,872 s each on 16 vCPUs (AMD EPYC, Intel Xeon).", "r²SCAN response to a field in VASP, 4 runs (100 to 103 atoms): 2,020 to 3,154 s each on 16 vCPUs (AMD EPYC, Intel Xeon).", "r²SCAN+rVV10 force constants in VASP, 4 runs (100 to 103 atoms): 1,224 to 1,973 s each on 16 vCPUs (AMD EPYC).", "r²SCAN+rVV10 elastic constants in VASP, with no result: 3,034 s on 16 vCPUs (Intel Xeon).", "HSE06 levels in VASP, 4 runs (100 to 103 atoms): 155 to 387 s each on 16 vCPUs (AMD EPYC).", "r²SCAN optical spectrum in VASP, 4 runs (100 to 103 atoms): 1,495 to 2,380 s each on 16 vCPUs (AMD EPYC).", "r²SCAN+rVV10 elastic constants in VASP, 5 runs (100 to 103 atoms): 2,622 to 3,612 s each on 16 vCPUs (AMD EPYC, Intel Xeon)."]}